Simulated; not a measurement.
{"material": "Be4B", "space_group": "P4/nmm (129)", "method": "Plane-wave PAW DFT in our DFT code, on a perfect, fully ordered crystal, which may really be disordered, or stable only at another pressure or temperature. The main method, r²SCAN, relaxed it at 0 K within its space group, and searched its primitive cell for a lower electronic or magnetic state. Its Fermi surface is in r²SCAN, PBEsol, LAK (the meta-GGA of Lebeda, Aschebrock and Kümmel) and HSE06, all from that structure and any moments, with no further search. Spin–orbit coupling is left out unless it's named. The interpolated bands were cut into sheets at a row of energies, for a thermal mean at 295 K, and Chambers's formula was summed over the electrons' semiclassical orbits on them, without magnetic breakdown. Except in any section on phonons, the scattering isn't calculated. Every state is assumed to have either the same mean free path λ or the same relaxation time, whose size then cancels from the weak-field Hall coefficient.", "definitions": "The Hall tensor R is that of E = (R B) × J, and is negative for electrons. Its mean is a third of its trace. The Hall density is 1/|eR|, from that mean, and counts the carriers only for a single round pocket. ρλ is the resistivity times an equal path, and its mean is that of the mean conductivity. The Hall mobility is the size of the mean R over the mean resistivity, so in an anisotropic metal it mixes directions. It's left out where the anisotropy is extreme, or puts it above the mobility for every choice of axes. The ballistic conductance is per area of the named plane. x lies along a, y in the plane of a and b, and z at right angles to both.", "tests": "Our tests, as shares of a Hall tensor's largest component (or of 0.5e-10 m³/C, if that is more), for assumed scattering: in the main method, finer meshes and sheets moved about 4,000 metals' tensors at 0 K by a median 0.3%, about one in 100 by over 10%, and the worst by 56%. Our own sum over the triangles stands in for the orbits where the usual sheets failed, where ρλ differs over tenfold between directions, or where the tensors at 0 and 295 K lie very far apart. In PBEsol, VASP with BoltzTraP2 repeated 131 cells of up to 8 atoms within a median 2.5% for equal paths and 5% for equal times, though a tenth were over about 20% off, and the worst 73%. The finer settings moved the mean transverse magnetoresistance at 100 T nm by a median 0.3% of itself and up to 20%, where it's over 0.001%. HSE06's k-mesh is twice as coarse as the others', and neither it nor the phonons' meshes were tested.", "lab_check": "Our Hall coefficients missed their lab check, which was fixed beforehand for equal paths. In 15 nonmagnetic compounds at room temperature, two of them silicides and none an aluminide, the main method's differed from the measured ones by a median 59%, with one sign wrong, and 5 of 14 elements' signs were wrong too. For equal times the compounds' differed by 57%, with no sign wrong. With the phonons' own scattering they differed by 39%, with no sign wrong, in the 14 that gave a value. Most of the measurements are of films or were read off figures, and three doubtful ones were left out. Other studies of three of our worst misses, which we looked for only afterwards, differ from those used by up to tenfold and lie nearer to ours, so these figures may overstate our errors up to twofold.", "doubts": ["Some of these results are doubtful; see the notes after them."], "with_the_phonons'_scattering": "Its phonons weren't calculated, so its stability is unchecked too.", "Hall_coefficient_at_295_K_for_assumed_scattering_1e-10_m3_C": {"r²SCAN": {"equal_mean_free_paths": {"field along a": 1.33, "field along c": -0.571, "mean": 0.7}, "equal_relaxation_times": {"field along a": 0.567, "field along c": -1.05, "mean": 0.026}}, "PBEsol": {"equal_mean_free_paths": {"field along a": 1.34, "field along c": -0.574, "mean": 0.703}, "equal_relaxation_times": {"field along a": 0.592, "field along c": -1.07, "mean": 0.039}}, "LAK": {"equal_mean_free_paths": {"field along a": 1.36, "field along c": -0.568, "mean": 0.718}, "equal_relaxation_times": {"field along a": 0.605, "field along c": -1.05, "mean": 0.053}}, "HSE06": {"equal_mean_free_paths": {"field along a": 1.3, "field along c": -0.563, "mean": 0.679}, "equal_relaxation_times": {"field along a": 0.542, "field along c": -1.04, "mean": 0.014}}}, "its_mean_for_equal_paths": {"sign": "All 4 methods with a value have it positive, though they share that assumption.", "range_across_methods_1e-10_m3_C": 0.039, "as_percent_of_their_mean_size": 5.6}, "from_that_mean": {"r²SCAN": {"sign": "as of holes", "Hall_density_1e22_per_cm3": 8.92, "Hall_density_per_atom": 0.7, "Hall_mobility_for_each_nm_of_path_cm2_V_s": 0.496}, "PBEsol": {"sign": "as of holes", "Hall_density_1e22_per_cm3": 8.88, "Hall_density_per_atom": 0.697, "Hall_mobility_for_each_nm_of_path_cm2_V_s": 0.5}, "LAK": {"sign": "as of holes", "Hall_density_1e22_per_cm3": 8.69, "Hall_density_per_atom": 0.683, "Hall_mobility_for_each_nm_of_path_cm2_V_s": 0.508}, "HSE06": {"sign": "as of holes", "Hall_density_1e22_per_cm3": 9.2, "Hall_density_per_atom": 0.722, "Hall_mobility_for_each_nm_of_path_cm2_V_s": 0.477}}, "by_band_in_r²SCAN_for_equal_paths": {"about": "The bands near the Fermi level, upwards in energy, but for those with next to no part. Two that a screw axis sticks together on a face of the zone count as one.", "bands": [{"percent_of_the_conductivity": 10.3, "part_of_the_mean_Hall_coefficient_1e-10_m3_C": 1.24}, {"percent_of_the_conductivity": 89.7, "part_of_the_mean_Hall_coefficient_1e-10_m3_C": -0.539}]}, "magnetoresistance": {"about": "The rise of the resistivity in a field, in % and to no finer than 0.001, for equal paths. It depends only on the field times the path. A mean is over fields and currents along x, y and z. These values have no lab check.", "transverse_mean": {"r²SCAN": {"100 T nm": 0.24, "1000 T nm": 12.0}, "PBEsol": {"100 T nm": 0.23, "1000 T nm": 12.0}, "LAK": {"100 T nm": 0.24, "1000 T nm": 12.0}, "HSE06": {"100 T nm": 0.23, "1000 T nm": 11.0}}, "longitudinal_mean": {"r²SCAN": {"100 T nm": 0.088, "1000 T nm": 4.5}, "PBEsol": {"100 T nm": 0.087, "1000 T nm": 4.5}, "LAK": {"100 T nm": 0.087, "1000 T nm": 4.4}, "HSE06": {"100 T nm": 0.087, "1000 T nm": 4.5}}, "in_r²SCAN_at_100_T_nm": {"field along x": {"current along x": 0.087, "current along y": 0.16, "current along z": 0.43}, "field along y": {"current along x": 0.16, "current along y": 0.087, "current along z": 0.43}, "field along z": {"current along x": 0.13, "current along y": 0.13, "current along z": 0.088}}}, "Fermi_surface": {"r²SCAN": {"rho_lambda_1e-16_ohm_m2": {"along a": 11.5, "along c": 26.1, "mean": 14.1}, "mean_speed_1e5_m_s": 12.4, "ballistic_conductance_1e15_S_m2": {"(001)": 0.296, "(100)": 0.597, "(110)": 0.598, "(101)": 0.573, "(111)": 0.577}}, "PBEsol": {"rho_lambda_1e-16_ohm_m2": {"along a": 11.5, "along c": 25.3, "mean": 14.0}, "mean_speed_1e5_m_s": 11.6, "ballistic_conductance_1e15_S_m2": {"(001)": 0.303, "(100)": 0.598, "(110)": 0.597, "(101)": 0.575, "(111)": 0.577}}, "LAK": {"rho_lambda_1e-16_ohm_m2": {"along a": 11.5, "along c": 26.2, "mean": 14.1}, "mean_speed_1e5_m_s": 12.6, "ballistic_conductance_1e15_S_m2": {"(001)": 0.295, "(100)": 0.596, "(110)": 0.598, "(101)": 0.572, "(111)": 0.576}}, "HSE06": {"rho_lambda_1e-16_ohm_m2": {"along a": 11.5, "along c": 27.0, "mean": 14.2}, "mean_speed_1e5_m_s": 13.4, "ballistic_conductance_1e15_S_m2": {"(001)": 0.289, "(100)": 0.594, "(110)": 0.596, "(101)": 0.569, "(111)": 0.575}}}, "at_0_K": {"Hall_coefficient_1e-10_m3_C": {"r²SCAN": {"equal_mean_free_paths": {"field along a": 1.34, "field along c": -0.571, "mean": 0.701}, "equal_relaxation_times": {"field along a": 0.568, "field along c": -1.06, "mean": 0.027}}}, "largest_change_of_a_component_with_finer_meshes_and_sheets_in_r²SCAN": {"equal_mean_free_paths": {"1e-10_m3_C": 0.001, "percent_of_the_largest_component": 0.1}, "equal_relaxation_times": {"1e-10_m3_C": 0.002, "percent_of_the_largest_component": 0.2}}}, "copper_calculated_likewise": {"Hall_coefficient_at_295_K_1e-10_m3_C": {"with_the_phonons'_scattering": {"r²SCAN": -0.399, "PBEsol": -0.389, "RPBE": -0.477}, "equal_mean_free_paths": {"r²SCAN": -0.357, "PBEsol": -0.358, "LAK": -0.35, "HSE06": -0.375}, "equal_relaxation_times": {"r²SCAN": -0.452, "PBEsol": -0.453, "LAK": -0.444, "HSE06": -0.472}}, "transverse_magnetoresistance_at_100_T_nm_percent": {"r²SCAN": 0.027, "PBEsol": 0.027, "LAK": 0.027, "HSE06": 0.028}}, "structure_in_r²SCAN": {"conventional_cell": {"lengths_A": [3.349, 3.349, 6.9991], "angles_deg": [90.0, 90.0, 90.0]}, "primitive_vectors_A": [[3.349, 0.0, 0.0], [0.0, 3.349, 0.0], [0.0, 0.0, 6.9991]], "fractional_sites": [["Be", 0.0, 0.0, 0.0], ["Be", 0.5, 0.5, 0.0], ["Be", 0.5, 0.0, 0.481], ["Be", 0.0, 0.5, 0.519], ["Be", 0.0, 0.0, 0.3052], ["Be", 0.5, 0.5, 0.3052], ["Be", 0.5, 0.5, 0.6948], ["Be", 0.0, 0.0, 0.6948], ["B", 0.5, 0.0, 0.1694], ["B", 0.0, 0.5, 0.8306]]}, "notes_on_the_results": {"doubts": ["In HSE06 the program warned of a possible lower state, with a gap or unpaired spins, though true metals can get that warning too. None was searched for.", "In r²SCAN its ρλ differs 2.3-fold between directions, so a polycrystal's Hall coefficient can lie far from this mean."]}, "run_times": ["r²SCAN relaxation of the crystal, with a search for lower electronic states, in our DFT code (10 atoms): 21 s on 32 vCPUs (AMD EPYC).", "r²SCAN Fermi sheets at 295 K, with their orbits in a magnetic field, in our DFT code (10 atoms): 17 s on 16 vCPUs (AMD EPYC).", "r²SCAN Fermi sheets at 0 K, with their orbits in a magnetic field, in our DFT code, 2 runs (10 atoms): 11 to 16 s each on 16 vCPUs (AMD EPYC 9755, Intel Xeon).", "PBEsol Fermi sheets at 295 K, with their orbits in a magnetic field, in our DFT code (10 atoms): 17 s on 16 vCPUs (Intel Xeon).", "LAK Fermi sheets at 295 K, with their orbits in a magnetic field, in our DFT code (10 atoms): 25 s on 16 vCPUs (Intel Xeon).", "HSE06 Fermi sheets at 295 K, with their orbits in a magnetic field, in our DFT code (10 atoms): 37 s on 16 vCPUs (AMD EPYC 9755)."]}